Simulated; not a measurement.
{"formula": "Y2MoO6", "space_group": "C2/c", "property": "quasiparticle band gap", "method": {"name": "G₀W₀ from r²SCAN, without phonons or spin–orbit coupling, but for the values that name the coupling", "program": "dft", "known_error": "In our tests on 47 oxides of early transition metals, G₀W₀ from r²SCAN was nearly always too wide: by 0.3 eV on average against ten band gaps, and by 1.2 against 37 edges of absorption. With Ti, V or Cr that is probably partly because our basis is incomplete."}, "notes": ["For the gap with spin–orbit coupling, each band edge is moved as the coupling moves it in r²SCAN.", "Excitons absorb light below this gap: by some tens of meV in a covalent semiconductor, by up to several tenths of an eV in an oxide, and by 1 to 4 eV where molecular ions or separate groups, such as NO₂⁻ or VO₄³⁻, hold them.", "The DFT code gives the quasiparticle levels, and our own scripts extrapolate them in plane waves and k-points and interpolate them onto a denser mesh of k-points.", "Coordinates of k are in the reciprocal axes of the conventional cell."], "caution": "Some of these results are doubtful; see the notes after them.", "structure": {"cell": {"a": 16.382, "b": 11.033, "c": 5.353, "beta": 108.42}, "sites": [["Y", "4e", 0, 0.1076, 0.25], ["Y", "4e", 0, 0.6359, 0.25], ["Y", "8f", 0.1679, 0.1162, 0.8788], ["Mo", "8f", 0.1544, 0.3594, 0.4398], ["O", "8f", 0.0722, 0.2356, 0.5835], ["O", "8f", 0.08, 0.4683, 0.4872], ["O", "8f", 0.0917, 0.0187, 0.0784], ["O", "8f", 0.1061, 0.2799, 0.1339], ["O", "8f", 0.2279, 0.2963, 0.7411], ["O", "8f", 0.2354, 0.448, 0.3642]], "relaxed_in": "r²SCAN", "starting_structure": "a measured one from the Crystallography Open Database"}, "values": {"band_gap_eV": 4.18, "gap_type": "indirect, but nearly direct", "valence_top_at": "Γ", "conduction_bottom_at": "zone-boundary point k = (1, 0, 0)", "least_direct_gap_eV": 4.19, "least_direct_gap_at": "zone-boundary point k = (1, 0, 0)", "numerical_error_eV": 0.07, "quasiparticle_weight_at_valence_top": 0.77, "quasiparticle_weight_at_conduction_bottom": 0.78, "gap_between_the_same_states_in_r²SCAN_eV": 2.39, "gap_between_the_same_states_with_bare_exchange_eV": 12.9, "band_gap_with_spin_orbit_eV": 4.17, "least_direct_gap_with_spin_orbit_eV": 4.18}, "ground_state": {"method": "r²SCAN", "program": "dft", "energy_above_hull_meV_per_atom": 0, "band_gap_eV": 2.39, "magnetic_order": "none"}, "notes_on_the_results": {"notes": ["Those differ slightly, which adds to the error of any difference between the runs, and can by itself fail a check.", "Other k-points, in another valley or along a flat band, lie so near an edge in energy that whether the gap is direct is too close to tell. Taken at face value, the valence band is 0.01 eV lower at the zone-boundary point k = (0.5, 0.5, 0) than at Γ, and the conduction band is 0.04 eV higher at the zone-boundary point k = (0.5, 0.5, 0) than at the zone-boundary point k = (1, 0, 0).", "On 16 k-points, with the screening and the empty bands cut off at 100 eV, G₀W₀'s gap is an unconverged 4.02 eV. Extrapolating the mesh, from 3 and 16 points, changes that by 0.00 eV. Extrapolating the basis, by runs with harder PAW files and cutoffs of up to 260 eV on a coarser mesh, and by a remainder that is fitted to higher cutoffs in small cells, changes it by +0.16 eV. The numerical error is about ±0.07 eV, mostly from the basis.", "Spin–orbit coupling changes r²SCAN's gap by under 0.02 eV."]}, "run_times": {"this_property": ["G₀W₀@r²SCAN quasiparticle energies with their ground state, 2 runs (36 atoms, 1,186 bands, 100 eV screening cutoff): 58 s (3 k-points) and 62 s (2 k-points) on 4 vCPUs (AMD EPYC).", "G₀W₀@r²SCAN quasiparticle energies with their ground state (36 atoms, 16 k-points, 1,186 bands, 100 eV screening cutoff): 78 s on 60 vCPUs (Intel Xeon).", "G₀W₀@r²SCAN quasiparticle energies with their ground state, 2 runs (36 atoms, 2 k-points): 4.4 min (1,265 bands, 105 eV screening cutoff) and 14 min (2,353 bands, 165 eV screening cutoff) on 16 vCPUs (AMD EPYC).", "G₀W₀@r²SCAN quasiparticle energies with their ground state (36 atoms, 2 k-points, 4,513 bands, 260 eV screening cutoff): 29 min on 60 vCPUs (Intel Xeon).", "r²SCAN single point with band energies (36 atoms, 24 k-points, bands at 4 k-points): 8 s on 16 vCPUs (AMD EPYC).", "r²SCAN+SOC single point with band energies (36 atoms, 24 k-points, with a search for the band edges over many further k-points): 41 s on 16 vCPUs (AMD EPYC).", "Together these used 35 vCPU-hours."]}}